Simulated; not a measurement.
{"formula": "PtCuZnGa", "space_group": "F-43m", "property": "optical response and colour of a metal", "method": {"name": "r²SCAN", "program": "dft", "known_error": "In our tests on 21 metals, its reflectance near 633 nm missed the measured one by 4 percentage points in the median, but by 19 to 28 in copper, TiN and AuAl₂, and in an earlier test by 38 in VN."}, "notes": ["The spectrum is that of independent particles, without local fields or spin–orbit coupling. The free electrons' damping isn't calculated, but taken as 0.1 eV. The transitions between bands are smeared by 0.1 eV, and their lifetimes, which would smooth peaks and dips, are left out.", "A reflectance is a flat surface's at normal incidence, and the colour is that of its mirror reflection in daylight. They and ε are means over polarisations. The film is free-standing and has that mean ε, and the sunlight is AM1.5G. The sphere is far smaller than the wavelength, and a value for a range is a mean over photon energy. The dip is the lowest clear local minimum from 390 to 750 nm, and its place is only rough.", "r²SCAN puts the filled d bands of Cu too high, so any transitions from them begin too low, in a true metal by some tenths of an eV.", "The lowest plasmon is taken as the first energy at which ε₁ rises through zero with an ε₂ under 2, or under 5 if that zero is sharp. The strongest peak of energy loss can lie far higher."], "values": {"unscreened_plasma_energy_of_free_electrons_eV": 8.54, "lowest_plasmon_eV": 2.31, "interband_onset_eV": null, "width_of_clear_window_above_plasmon_eV": 0.0, "reflectance_percent": {"450 nm": 40, "550 nm": 40, "633 nm": 88, "650 nm": 89}, "permittivity_at_633_nm": {"ε1": -10, "ε2": 2.4}, "dip_in_reflectance": {"wavelength_nm": 530, "reflectance_percent": 26}, "interband_ε2": {"0.5 eV": 51, "0.75 eV": 18, "1 eV": 6.9, "1.25 eV": 3.8, "1.5 eV": 2.7, "2 eV": 1.4, "3 eV": 11, "5 eV": 6.9}, "plasmonic_quality_−ε1/ε2_at_633_nm": 4.2, "colour_CIELAB": {"L*": 78, "a*": 33, "b*": 15, "C*": 36}, "sunlight_absorbed_by_an_opaque_piece_percent": 23, "daylight_through_a_10_nm_film_percent": 65, "absorption_of_a_small_sphere_in_water_um2_per_um3": {"400 to 700 nm": 28, "700 to 1350 nm": 1.2}, "mean_interband_ε2_from_800_to_2500_nm": 13}, "structure": {"cell": {"a": 6.033}, "sites": [["Pt", "4a", 0, 0, 0], ["Cu", "4b", 0.5, 0.5, 0.5], ["Zn", "4c", 0.25, 0.25, 0.25], ["Ga", "4d", 0.75, 0.75, 0.75]], "relaxed_in": "r²SCAN", "starting_structure": "a calculated one from the Open Quantum Materials Database"}, "ground_state": {"method": "r²SCAN", "program": "dft", "energy_above_hull_meV_per_atom": 60, "magnetic_order": "none"}, "notes_on_the_results": {"notes": ["With the transitions between bands, the lowest plasmon lies at 2.31 eV, where the mean ε₁ rises through zero and ε₂, with the free electrons' part, is 3.8. With such a loss a zero counts only if its width is under a fifth of its energy, and this one's width is 0.32 eV.", "Up to 8 eV, the mean ε₂ of the transitions between bands has local peaks of 53 at 0.5 eV, 11 at 3.2 eV and 9.4 at 7.1 eV. It is already over 1 at 0.3 eV, the lowest energy that is looked at, so no onset is given. It is over 1 at the plasmon, so no clear window, in which it would stay under 1, opens there.", "Between 0.5 and 5 eV, a small sphere of it in water absorbs with its most prominent peak at 2.18 eV, where its cross-section for each volume is 98 μm² per μm³ and ε is −3.8 + 2.3i. The sphere's plasmon needs ε₁ near −3.5 and a small ε₂."]}, "run_times": {"this_property": ["r²SCAN single point with independent-particle optics (4 atoms, 10×10×10 k-mesh, 55 bands, k·p interpolation between the k-points): 26 s on 4 vCPUs (AMD EPYC)."]}}